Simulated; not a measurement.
{"formula": "NbRuRhPd", "space_group": "Pmmm", "property": "plasma frequency and Fermi velocity", "method": {"name": "r²SCAN", "program": "The DFT code and BoltzTraP2 26.3.1", "known_error": "In our tests on 28 metals, its plasma frequencies missed the measured ones by 13% in the median and were mostly too high, most of all in the magnets Fe and FeSn, at 1.7 and 2.6 times the measured."}, "notes": ["BoltzTraP2 interpolated the bands from 546 irreducible k-points. The sums over the Fermi surface are at 300 K, without spin–orbit coupling. The plasma frequency is Drude's, unscreened. All electrons are taken to have one mean free path λ, which isn't calculated. Correlations that make electrons heavier are left out."], "values": {"plasma_frequency_eV": 5.5, "rms_fermi_velocity_1e5_m_per_s": 5.06, "resistivity_times_mean_free_path_1e-16_ohm_m2": 8.98, "lowest_plasma_frequency_eV": 4.92, "highest_plasma_frequency_eV": 6.21, "resistivity_times_mean_free_path_along_best_axis_1e-16_ohm_m2": 7.14, "resistivity_times_mean_free_path_along_worst_axis_1e-16_ohm_m2": 11.0}, "structure": {"cell": {"a": 3.776, "b": 3.893, "c": 3.992}, "sites": [["Nb", "1a", 0, 0, 0], ["Ru", "1f", 0.5, 0.5, 0], ["Rh", "1d", 0.5, 0, 0.5], ["Pd", "1g", 0, 0.5, 0.5]], "relaxed_in": "r²SCAN", "starting_structure": "a calculated one from the Alexandria database"}, "ground_state": {"method": "r²SCAN", "program": "dft", "energy_above_hull_meV_per_atom": 53, "magnetic_order": "none"}, "notes_on_the_results": {"notes": ["The plasma frequency is 6.21 eV along c, 5.31 along b and 4.92 along a, with a root mean square of 5.50. On their own k-mesh, these sums have 0.66 states per eV and atom at the Fermi level.", "The resistivity times λ is 7.14 × 10⁻¹⁶ Ω m² along c, 9.66 along b and 11.0 along a, with a harmonic mean of 8.98."]}, "run_times": {"this_property": ["r²SCAN single point with band energies, 3 runs (4 atoms, 700 k-points): from 12 s (bands at 219 k-points) to 16 s (bands at 546 k-points) on 4 vCPUs (AMD EPYC), summing to 43 s.", "BoltzTraP2, band interpolation and Boltzmann transport, 2 runs (4 atoms, 6 bands): 9 s (219 irreducible k-points) and 11 s (546 irreducible k-points) on 4 vCPUs (Intel Xeon).", "Together these used 4.2 vCPU-minutes."]}}